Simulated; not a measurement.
{"formula": "CaMgZn2Ga2", "space_group": "P-3m1", "property": "plasma frequency and Fermi velocity", "method": {"name": "r²SCAN", "program": "The DFT code and BoltzTraP2 26.3.1", "known_error": "In our tests on 28 metals, its plasma frequencies missed the measured ones by 13% in the median and were mostly too high, most of all in the magnets Fe and FeSn, at 1.7 and 2.6 times the measured."}, "notes": ["BoltzTraP2 interpolated the bands from 238 irreducible k-points. The sums over the Fermi surface are at 300 K, without spin–orbit coupling. The plasma frequency is Drude's, unscreened. All electrons are taken to have one mean free path λ, which isn't calculated. Correlations that make electrons heavier are left out."], "structure": {"cell": {"a": 4.335, "c": 7.082}, "sites": [["Ca", "1a", 0, 0, 0], ["Mg", "1b", 0, 0, 0.5], ["Zn", "2d", "1/3", "2/3", 0.2912], ["Ga", "2d", "1/3", "2/3", 0.7238]], "relaxed_in": "r²SCAN", "starting_structure": "a calculated one from the Alexandria database"}, "values": {"plasma_frequency_eV": 5.2, "rms_fermi_velocity_1e5_m_per_s": 8.21, "resistivity_times_mean_free_path_1e-16_ohm_m2": 15.8, "lowest_plasma_frequency_eV": 5.07, "highest_plasma_frequency_eV": 5.26, "resistivity_times_mean_free_path_along_best_axis_1e-16_ohm_m2": 15.5, "resistivity_times_mean_free_path_along_worst_axis_1e-16_ohm_m2": 16.3}, "ground_state": {"method": "r²SCAN", "program": "dft", "energy_above_hull_meV_per_atom": 44, "magnetic_order": "none"}, "notes_on_the_results": {"notes": ["The plasma frequency is 5.26 eV in the ab plane and 5.07 along c, with a root mean square of 5.20. On their own k-mesh, these sums have 0.29 states per eV and atom at the Fermi level.", "The resistivity times λ is 15.5 × 10⁻¹⁶ Ω m² in the ab plane and 16.3 along c, with a harmonic mean of 15.8."]}, "run_times": {"this_property": ["r²SCAN single point with band energies, 2 runs (6 atoms, 450 k-points): 13 s (bands at 82 k-points) and 23 s (bands at 238 k-points) on 4 vCPUs (AMD EPYC).", "r²SCAN single point with band energies (6 atoms, 450 k-points, bands at 320 k-points): 13 s on 16 vCPUs (AMD EPYC).", "BoltzTraP2, band interpolation and Boltzmann transport, 2 runs (6 atoms, 6 bands): 15 s (82 irreducible k-points) and 16 s (238 irreducible k-points) on 4 vCPUs (AMD EPYC).", "Together these used 7.9 vCPU-minutes."]}}